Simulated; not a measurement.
{"formula": "Sr3MgSiN4", "space_group": "Pnna", "property": "spin–orbit splittings at the band edges", "method": {"name": "r²SCAN with spin–orbit coupling", "program": "dft", "known_error": "In our tests on 11 semiconductors with no atom heavier than tellurium, r²SCAN's split-off energies were typically 5% under the measured ones (in Carrier and Wei, arXiv:cond-mat/0403409), while its gaps are usually too narrow, and its spin splittings have had only one test against measurement (Sakano et al., arXiv:1205.3005)."}, "notes": ["The bands, and so the gap, were made self-consistent with spin–orbit coupling, with no atom moved.", "The crystal has an inversion, which with time reversal keeps every level twofold, so no band's spins are split.", "Coordinates of k are in the reciprocal axes of the conventional cell.", "The remaining notes are on the crystal's structure and ground state.", "The gap in r²SCAN is typically 20 to 30% too narrow, by our tests."], "values": {"r²SCAN_gap_without_the_coupling_eV": 1.98, "r²SCAN_gap_with_the_coupling_eV": 1.98, "valence_top_at": "zone-boundary point k = (0, 0, 0.5)", "conduction_bottom_at": "Γ", "valence_spin_splitting_meV": 0, "valence_spin_splitting_coefficient_α_eV_Å": 0, "conduction_spin_splitting_meV": 0, "conduction_spin_splitting_coefficient_α_eV_Å": 0}, "structure": {"cell": {"a": 5.839, "b": 10.188, "c": 9.593}, "sites": [["Sr", "4c", 0.25, 0, 0.0898], ["Sr", "8e", 0.1113, 0.1526, 0.4082], ["Mg", "4d", 0.6587, 0.25, 0.25], ["Si", "4c", 0.25, 0, 0.7664], ["N", "8e", 0.0289, 0.0793, 0.6649], ["N", "8e", 0.1221, 0.6284, 0.6353]], "relaxed_in": "r²SCAN", "starting_structure": "a guess, made by putting other elements into another crystal's structure, and relaxing or resizing it with learned potentials"}, "ground_state": {"method": "r²SCAN", "program": "dft", "energy_above_hull_meV_per_atom": 0, "magnetic_order": "none"}, "notes_on_the_results": {"notes": ["Without the coupling, neither edge is a threefold level that lies clear of the other bands, so no split-off energy is given."]}, "run_times": {"this_property": ["r²SCAN+SOC single point with band energies (36 atoms, 16 k-points, with a search for the band edges over many further k-points): 48 s on 16 vCPUs (AMD EPYC)."]}}